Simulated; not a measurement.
{"formula": "Ca4Al2Si2O11", "space_group": "C2", "property": "point defect", "of": {"defect": "B on Si's site"}, "method": {"name": "HSE06 supercell at one k-point, with the atoms held where r²SCAN left them after a search in PBEsol, and corrected for its size", "program": "VASP 6.6.1, with our DFT code for the band gap and the permittivities, and pydefect 0.10.1 for the correction"}, "notes": ["Charges from +1 to −1 were calculated, in a supercell of 76 atoms whose images lie 10.4 Å apart. There, at one mean-value k-point, away from Γ, VASP relaxed ten defect structures with PBEsol, and then, with r²SCAN, the best at each charge that the defect held. A relaxation stops, often at its first step in the second functional, once it is predicted to gain under 4 meV more in the first or 8 meV in the second, and that gain is counted. One that runs out of steps may have up to 50 meV left. The size correction (after Kumagai and Oba) uses a static permittivity of 11.6 to 19.1 by axis.", "This B has no valence electron left to give once the defect's charge is −1, so at +1 the further holes are on the host's atoms. Only the nearest neighbours are listed, so longer bonds may be left out.", "The remaining notes are on the crystal's structure and ground state.", "The gap in r²SCAN is typically 20 to 30% too narrow, by our tests."], "caution": "Some of these results are doubtful; see the notes after them.", "values": {"host_band_gap_eV": 6.57, "stable_charges": [1, 0, -1], "transition_levels": [{"charges": "+1/0", "above_valence_band_eV": 0.82, "below_conduction_band_eV": 5.75}, {"charges": "0/-1", "above_valence_band_eV": 0.88, "below_conduction_band_eV": 5.69}]}, "structure": {"cell": {"a": 9.146, "b": 5.206, "c": 9.125, "beta": 109.52}, "sites": [["Ca", "2a", 0, 0, 0], ["Ca", "2b", 0, 0.5685, 0.5], ["Ca", "4c", 0.2382, 0.5061, 0.2215], ["Al", "4c", 0.1277, 0.507, 0.8793], ["Si", "4c", 0.1095, 0.0157, 0.3389], ["O", "2a", 0, 0.5334, 0], ["O", "4c", 0.0163, 0.7931, 0.7535], ["O", "4c", 0.0203, 0.2893, 0.2812], ["O", "4c", 0.1662, 0.9541, 0.5193], ["O", "4c", 0.2249, 0.2251, 0.9906], ["O", "4c", 0.2483, 0.9957, 0.2622]], "relaxed_in": "r²SCAN", "starting_structure": "a calculated one from the Materials Cloud three-dimensional crystals database, as copied in the data set Massive Atomic Diversity"}, "ground_state": {"method": "r²SCAN", "program": "our DFT code", "energy_above_hull_meV_per_atom": 34, "magnetic_order": "none"}, "notes_on_the_results": {"notes": ["VASP then ran HSE06 on three of the defect's structures and on the perfect cell, with the atoms held. Those are the states that were stable in r²SCAN or might become so, and the hybrid hasn't tested any other charge. The valence-band top is the perfect cell's highest level, moved by r²SCAN's step from its k-point to the true top, and the gap of 6.6 eV is HSE06's by our DFT code.", "As the Fermi level rises through the gap, the defect's charge goes from +1 to 0, then −1. (+1/0) lies 0.82 eV above the valence-band top and 5.75 eV below the conduction-band bottom. (0/−1) lies 0.88 eV above the valence-band top and 5.69 eV below the conduction-band bottom.", "Counting from the valence-band top, the study from r²SCAN's energies, in the same gap, has (+1/0) at 0.41 eV; (0/−1) at 1.08 eV.", "At a charge of −1, it has 4 O at 1.43 to 1.56 Å, where Si had 4 O at 1.58 to 1.65 Å. At a charge of 0, with one unpaired electron and 63% of the atoms' spin on one O, it has 4 O at 1.44 to 1.53 Å, where Si had 4 O at 1.58 to 1.65 Å. At a charge of +1, it has 4 O at 1.41 to 1.53 Å, where Si had 4 O at 1.58 to 1.65 Å, and lies 0.4 Å off the site, and one O atom has moved 1.0 Å off its site, and two O have formed a bond of 1.52 Å.", "At a charge of 0, HSE06 leaves a force of 1.7 eV/Å, net of any in the perfect cell, on an atom, so that state might gain up to some tenths of an eV by relaxing.", "The charge 0 is stable by only 0.03 eV, which is within this method's error, so it may not be stable at all. In the study in r²SCAN, the last hole at a charge of +1 is bound hardly more deeply, if at all, than one that traps itself in the perfect crystal, which gains 0.83 eV with its self-interaction avoided. So it may belong or pass to the host, and that charge may not be stable. HSE06 often makes so wide a gap too narrow, by a few tenths of an eV or, in the widest, by over 2 eV, so levels may lie further from one edge or both than is given, and one just inside the true gap may be missed."], "on_the_method": {"known_error": "Only two deep acceptors' levels were checked, which were 0.06 and 0.13 eV deeper than measured."}}, "run_times": {"this_property": ["Our DFT code, r²SCAN single point (19 atoms, 64 k-points): 16 s on 4 vCPUs (AMD EPYC).", "Our DFT code, HSE06 single point with band energies (19 atoms, 24 k-points, bands at 1 k-point): 52 s on 16 vCPUs (AMD EPYC).", "Our DFT code, r²SCAN single point with band energies (19 atoms, 98 k-points, bands at 4 k-points): 20 s on 4 vCPUs (AMD EPYC).", "Our DFT code, r²SCAN DFPT Γ-point phonons, permittivity and Born charges with their ground state (19 atoms, 64 k-points, further k-points of its own for the field's response): 36 s on 16 vCPUs (AMD EPYC).", "pydefect, finite-size charge corrections, 11 runs: 2 to 5 s each on 4 vCPUs, summing to 32 s.", "Its runs, timed or not, include those on the perfect crystal, and the semilocal search for the defect's structures."]}}